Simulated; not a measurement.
{"material": "amorphous Sb₁₉Te₈₁", "family": "selector and phase-change alloys", "design": {"base": "Te", "second": "Sb", "second_percent": 19, "third": null, "third_percent": 0, "fourth": null, "fourth_percent": 0}, "nominal_atomic_percent": {"Sb": 19.0, "Te": 81.0}, "method": "One cell of this glass, which learned potentials quenched from the melt and DFT then relaxed. One cell's values scatter about the glass's. The melts were cooled under a load, which was chosen to bring six trial glasses near their measured densities. So fast a quench leaves more disorder than a real glass has, and the composition may really crystallise or unmix. VASP then calculated the cells in r²SCAN+rVV10 at one k-point, without spin. A cell counts as relaxed if no force is over 0.15 eV/Å. A learned potential proposes how the ions follow a strain or a field, and directions in which it slides are pinned. That can leave one cell's modulus a fifth too high. The moduli are Voigt's averages, an upper bound. Neighbours are counted within 0.4 Å of the sum of their covalent radii but not across four-membered rings, and their means are over the atoms. The mean bond length averages each kind of bond's median. The formation energy is from the elements' crystals and molecules, whose runs had their own cutoff and k-meshes, with no correction. The electrons' responses are plain r²SCAN's. The spectrum is of independent electrons on a finer mesh, with the empty bands raised by HSE06's shift. Tauc's line is fitted where α is 100,000 to 400,000 per cm. The index is at 1550 nm, from that spectrum alone. The index leaves out the defects' absorption, below the Tauc gap or under 0.25 eV in r²SCAN. A nearly gapless cell's index can be a fifth from the others'.", "check_against_measurements": {"summary": "Against measurements on chalcogenide films and glasses, this method's mean error, and its root-mean-square error in a change, were: density 3% low and 4% (32 cases, and 1 with no value); Young's modulus 14% low and 20% (32 cases); index 7% high and 11% (18 cases); dielectric constant κ 4% high and 24% (8 cases, and 2 with no value); Tauc gap 22% low and 29% (27 cases). Over amorphous materials of all sorts, they were 1% high and 2% for 50 bond lengths, and 1% high and 13% for 53 coordination numbers. Between like materials the Tauc gap did no better than predicting no change. There were too few cases to judge dielectric constant κ. No formation energy or thermal conductivity was compared.", "properties": {"density": {"bar": "met", "least_change_taken_as_resolved": "10%"}, "Young's modulus": {"bar": "missed, with an error in a change of 20%, against a bar of 13% and 44% for predicting no change", "least_change_taken_as_resolved": "22%"}, "refractive index": {"bar": "missed, with an error in a change of 11%, against a bar of 3.5% and 22% for predicting no change", "least_change_taken_as_resolved": "13%"}, "mean bond length": {"bar": "missed, with an error in a change of 2.7% among films, against a bar of 2% and 22% for predicting no change", "least_change_taken_as_resolved": "4%"}, "mean coordination number": {"bar": "missed, with an error in a change of 13% (15% among films), against a bar of 10% and 69% for predicting no change", "least_change_taken_as_resolved": "17%"}}, "failed": {"Tauc gap, between like materials": "an error in a change of 29%, against a bar of 9% and 24% for predicting no change"}}, "atoms_in_the_cell": {"Sb": 20, "Te": 83}, "density_g_per_cm3": 5.839, "youngs_modulus_gpa": 19.689, "mean_coordination": 2.388, "mean_bond_length_angstrom": 2.878, "formation_energy_ev_per_atom": 0.065, "bulk_modulus_gpa": 17.151, "shear_modulus_gpa": 7.523, "failures": [], "structure_from_the_learned_potential": {"cubic_cell_side_angstrom": 15.203, "positions_angstrom": {"Sb": [[10.669, 0.953, 13.767], [6.273, 6.211, 3.64], [13.779, 10.632, 7.099], [3.666, 6.965, 7.678], [5.542, 1.143, 3.21], [13.939, 7.792, 12.966], [1.641, 14.503, 3.219], [11.308, 5.483, 14.942], [11.114, 1.32, 7.958], [0.967, 7.174, 4.673], [3.647, 11.463, 1.117], [11.6, 12.135, 2.709], [10.128, 9.3, 15.122], [7.811, 3.463, 6.293], [9.324, 10.985, 7.82], [14.19, 2.581, 1.18], [4.251, 13.424, 6.499], [2.053, 11.145, 9.091], [8.354, 14.516, 5.603], [13.876, 3.732, 5.222]], "Te": [[8.758, 14.46, 8.488], [4.294, 13.431, 3.394], [8.615, 6.56, 0.215], [2.839, 3.608, 13.961], [14.812, 5.488, 2.849], [13.547, 0.096, 15.02], [2.988, 10.713, 6.347], [9.269, 3.603, 9.0], [0.468, 2.924, 11.806], [9.924, 13.341, 13.87], [5.992, 9.21, 0.543], [1.353, 2.111, 5.514], [4.393, 4.804, 11.091], [15.023, 10.742, 3.25], [11.486, 9.32, 8.807], [0.301, 8.975, 8.578], [7.791, 3.882, 12.601], [5.392, 9.075, 6.696], [11.495, 3.489, 1.739], [4.068, 13.819, 9.489], [5.27, 13.348, 14.62], [1.242, 6.172, 0.087], [9.644, 7.162, 8.934], [11.921, 0.873, 11.16], [5.726, 9.272, 3.464], [7.857, 6.73, 12.108], [13.972, 4.195, 13.662], [8.891, 11.227, 3.066], [7.868, 14.785, 2.126], [5.214, 7.036, 12.696], [2.866, 9.385, 3.151], [4.108, 1.429, 12.718], [11.96, 13.334, 10.779], [7.843, 0.758, 12.976], [11.04, 8.258, 12.638], [3.773, 9.361, 10.374], [2.566, 14.606, 13.749], [7.683, 6.419, 6.123], [2.007, 0.458, 9.185], [15.037, 0.23, 12.656], [14.818, 5.924, 6.84], [14.414, 13.196, 9.481], [9.068, 6.843, 2.954], [7.496, 9.343, 9.434], [11.325, 5.343, 5.253], [2.245, 1.24, 1.23], [9.506, 9.575, 5.334], [10.586, 3.963, 12.566], [11.558, 5.272, 7.989], [1.966, 10.218, 14.227], [11.989, 11.725, 14.985], [4.95, 4.168, 0.577], [0.505, 12.434, 5.726], [11.174, 12.724, 5.9], [3.601, 5.705, 5.146], [11.265, 14.949, 2.429], [7.382, 3.452, 3.358], [11.972, 8.093, 1.725], [13.737, 2.513, 7.966], [3.662, 6.607, 1.355], [12.967, 14.663, 6.78], [7.515, 11.488, 0.097], [1.201, 5.682, 10.551], [0.579, 11.939, 11.763], [13.474, 10.348, 11.886], [13.528, 8.867, 4.864], [5.849, 5.509, 8.714], [7.385, 1.355, 9.584], [6.713, 12.637, 11.064], [14.244, 9.365, 0.699], [8.802, 10.848, 11.42], [13.641, 6.311, 10.545], [1.76, 4.106, 7.904], [4.663, 11.302, 12.449], [1.001, 12.744, 1.069], [13.771, 0.75, 3.526], [1.9, 7.684, 12.821], [3.922, 2.487, 8.857], [5.878, 0.86, 6.021], [7.965, 1.777, 0.406], [10.066, 1.931, 5.359], [6.687, 12.09, 6.137], [2.922, 3.034, 3.358]]}}, "structure_relaxed_by_dft": {"cubic_cell_side_angstrom": 15.473, "positions_angstrom": {"Sb": [[11.036, 0.709, 14.162], [6.404, 6.241, 3.61], [14.11, 10.873, 7.23], [3.764, 7.146, 7.768], [5.598, 1.194, 3.31], [14.165, 8.122, 13.152], [1.632, 14.725, 3.204], [11.545, 5.625, 15.038], [11.251, 1.425, 8.033], [0.964, 7.218, 4.91], [3.482, 11.474, 1.146], [12.244, 12.539, 3.029], [10.453, 9.613, 15.417], [7.869, 3.543, 6.44], [9.442, 11.205, 7.707], [14.502, 2.65, 1.127], [4.31, 13.622, 6.478], [2.119, 11.378, 9.223], [8.41, 14.879, 5.736], [13.938, 4.046, 5.321]], "Te": [[8.752, 14.776, 8.687], [4.229, 13.612, 3.396], [8.889, 6.691, 0.039], [3.005, 3.676, 14.153], [15.029, 5.663, 3.022], [13.955, 0.031, 15.318], [3.038, 10.891, 6.421], [9.333, 3.625, 9.159], [0.588, 3.127, 12.009], [10.187, 13.457, 14.502], [6.006, 9.367, 0.606], [1.433, 2.087, 5.577], [4.491, 4.896, 11.234], [15.326, 10.771, 3.364], [11.558, 9.506, 8.69], [0.344, 9.206, 8.741], [7.999, 3.608, 12.97], [5.447, 9.235, 6.766], [11.836, 3.702, 1.65], [4.422, 13.91, 9.462], [5.208, 13.372, 14.956], [1.431, 6.427, 15.3], [9.711, 7.392, 8.985], [11.962, 0.735, 11.439], [5.74, 9.29, 3.559], [8.09, 6.371, 12.15], [14.174, 4.052, 13.808], [9.509, 11.628, 3.197], [7.994, 15.056, 2.452], [5.516, 7.055, 12.799], [2.888, 9.339, 3.244], [4.092, 1.384, 12.952], [12.076, 13.537, 10.682], [8.157, 0.502, 13.673], [11.308, 8.524, 12.91], [3.828, 9.58, 10.542], [2.371, 15.01, 14.077], [7.769, 6.498, 6.115], [2.323, 0.261, 9.295], [15.276, 0.221, 12.88], [15.078, 5.941, 7.098], [14.596, 13.581, 9.533], [9.155, 6.881, 2.814], [7.588, 9.74, 9.427], [11.498, 5.621, 5.414], [2.266, 1.285, 1.306], [9.472, 9.72, 5.201], [10.798, 3.807, 12.856], [11.661, 5.466, 8.177], [1.95, 10.53, 14.282], [12.373, 11.889, 15.452], [5.016, 4.13, 0.675], [0.517, 12.661, 5.95], [11.431, 13.121, 5.966], [3.642, 5.782, 5.256], [11.655, 15.273, 2.44], [7.512, 3.428, 3.475], [12.165, 8.185, 1.734], [13.764, 2.711, 8.224], [3.707, 6.64, 1.319], [13.184, 15.093, 6.894], [7.305, 11.787, 0.512], [1.225, 5.78, 10.776], [0.458, 12.276, 11.778], [13.636, 10.688, 12.142], [13.775, 9.03, 5.034], [5.854, 5.595, 8.846], [7.617, 1.424, 9.986], [6.835, 12.942, 11.371], [14.56, 9.342, 0.937], [8.879, 11.077, 11.544], [13.977, 6.528, 10.821], [1.748, 3.872, 7.863], [4.675, 11.551, 12.639], [0.944, 12.894, 1.092], [13.929, 0.988, 3.581], [2.109, 8.003, 12.941], [4.013, 2.463, 8.965], [5.911, 0.878, 6.134], [8.137, 1.777, 0.699], [10.175, 2.097, 5.481], [6.771, 12.404, 5.845], [3.043, 3.101, 3.451]]}}, "run_times": ["melt and quench on a learned NEP in LAMMPS, and an anneal on PET-MAD-S 1.6, 6 runs (97 to 104 atoms): 943 to 1,326 s each on 4 vCPUs (AMD EPYC).", "r²SCAN+rVV10 relaxation in VASP, 5 runs (97 to 103 atoms): 716 to 2,687 s each on 16 vCPUs (AMD EPYC, Intel Xeon).", "a step, with no result, 3 runs: 86 to 135 s each on 16 vCPUs (AMD EPYC).", "r²SCAN+rVV10 elastic constants in VASP, 5 runs (97 to 103 atoms): 899 to 3,066 s each on 16 vCPUs (AMD EPYC, Intel Xeon).", "HSE06 levels in VASP, 3 runs (97 to 103 atoms): 186 to 284 s each on 16 vCPUs (AMD EPYC).", "r²SCAN optical spectrum in VASP, 3 runs (97 to 103 atoms): 753 to 927 s each on 16 vCPUs (AMD EPYC)."]}